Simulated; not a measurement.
{"formula": "C13H17NOS", "space_group": "P-1", "property": "electric field gradients and quadrupole couplings", "method": {"name": "r²SCAN+rVV10", "program": "dft", "known_error": "In our tests on 74 crystals, 83 quadrupole couplings of various elements lay typically 10% from the measured ones, and within 25% four times in five, though small ones can be far off."}, "notes": ["The gradients are for atoms at rest. Vzz is the tensor's principal value of largest size. A coupling is the size of eQVzz/h, for the isotope's tabulated quadrupole moment Q (Stone, IAEA, INDC(NDS)-0833, 2021). A site's number counts its element's sites in the structure's order.", "Our tests had no ²H, and no ¹⁴N in a molecule. Where water or a CH₃, NH₃ or NH₄ group turns, a measured coupling is an average, and can be far smaller.", "The remaining notes are on the crystal's structure and ground state.", "In a crystal of molecules, the gap in r²SCAN+rVV10 was typically 35 to 45% narrower than by G₀W₀ in our tests."], "caution": "Some of these results are doubtful; see the notes after them.", "values": {"sites": {"C1": {"Vzz_1e21_V_per_m2": 2.69, "asymmetry": 0.16}, "C2": {"Vzz_1e21_V_per_m2": 2.69, "asymmetry": 0.22}, "C3": {"Vzz_1e21_V_per_m2": -1.26, "asymmetry": 0.93}, "C4": {"Vzz_1e21_V_per_m2": 3.32, "asymmetry": 0.66}, "C5": {"Vzz_1e21_V_per_m2": 2.42, "asymmetry": 0.67}, "C6": {"Vzz_1e21_V_per_m2": 3.35, "asymmetry": 0.42}, "C7": {"Vzz_1e21_V_per_m2": 3.62, "asymmetry": 0.33}, "C8": {"Vzz_1e21_V_per_m2": 3.54, "asymmetry": 0.4}, "C9": {"Vzz_1e21_V_per_m2": 3.26, "asymmetry": 0.29}, "C10": {"Vzz_1e21_V_per_m2": 2.91, "asymmetry": 0.34}, "C11": {"Vzz_1e21_V_per_m2": 0.67, "asymmetry": 0.21}, "C12": {"Vzz_1e21_V_per_m2": 2.73, "asymmetry": 0.18}, "C13": {"Vzz_1e21_V_per_m2": 2.73, "asymmetry": 0.17}, "H1": {"Vzz_1e21_V_per_m2": 2.77, "asymmetry": 0.04, "isotope": "2H", "quadrupole_coupling_size_MHz": 0.192, "highest_NQR_line_MHz": 0.146}, "H2": {"Vzz_1e21_V_per_m2": 2.67, "asymmetry": 0.05, "isotope": "2H", "quadrupole_coupling_size_MHz": 0.185, "highest_NQR_line_MHz": 0.141}, "H3": {"Vzz_1e21_V_per_m2": 2.87, "asymmetry": 0.07, "isotope": "2H", "quadrupole_coupling_size_MHz": 0.198, "highest_NQR_line_MHz": 0.152}, "H4": {"Vzz_1e21_V_per_m2": 2.58, "asymmetry": 0.07, "isotope": "2H", "quadrupole_coupling_size_MHz": 0.178, "highest_NQR_line_MHz": 0.137}, "H5": {"Vzz_1e21_V_per_m2": 2.81, "asymmetry": 0.04, "isotope": "2H", "quadrupole_coupling_size_MHz": 0.194, "highest_NQR_line_MHz": 0.148}, "H6": {"Vzz_1e21_V_per_m2": 2.85, "asymmetry": 0.06, "isotope": "2H", "quadrupole_coupling_size_MHz": 0.197, "highest_NQR_line_MHz": 0.151}, "H7": {"Vzz_1e21_V_per_m2": 2.62, "asymmetry": 0.03, "isotope": "2H", "quadrupole_coupling_size_MHz": 0.181, "highest_NQR_line_MHz": 0.138}, "H8": {"Vzz_1e21_V_per_m2": 2.59, "asymmetry": 0.07, "isotope": "2H", "quadrupole_coupling_size_MHz": 0.179, "highest_NQR_line_MHz": 0.138}, "H9": {"Vzz_1e21_V_per_m2": 2.73, "asymmetry": 0.08, "isotope": "2H", "quadrupole_coupling_size_MHz": 0.188, "highest_NQR_line_MHz": 0.145}, "H10": {"Vzz_1e21_V_per_m2": 2.57, "asymmetry": 0.07, "isotope": "2H", "quadrupole_coupling_size_MHz": 0.178, "highest_NQR_line_MHz": 0.136}, "H11": {"Vzz_1e21_V_per_m2": 2.75, "asymmetry": 0.08, "isotope": "2H", "quadrupole_coupling_size_MHz": 0.19, "highest_NQR_line_MHz": 0.146}, "H12": {"Vzz_1e21_V_per_m2": 2.67, "asymmetry": 0.05, "isotope": "2H", "quadrupole_coupling_size_MHz": 0.184, "highest_NQR_line_MHz": 0.14}, "H13": {"Vzz_1e21_V_per_m2": 2.67, "asymmetry": 0.02, "isotope": "2H", "quadrupole_coupling_size_MHz": 0.185, "highest_NQR_line_MHz": 0.139}, "H14": {"Vzz_1e21_V_per_m2": 2.64, "asymmetry": 0.07, "isotope": "2H", "quadrupole_coupling_size_MHz": 0.182, "highest_NQR_line_MHz": 0.14}, "H15": {"Vzz_1e21_V_per_m2": 2.87, "asymmetry": 0.06, "isotope": "2H", "quadrupole_coupling_size_MHz": 0.199, "highest_NQR_line_MHz": 0.152}, "H16": {"Vzz_1e21_V_per_m2": 2.8, "asymmetry": 0.07, "isotope": "2H", "quadrupole_coupling_size_MHz": 0.194, "highest_NQR_line_MHz": 0.149}, "H17": {"Vzz_1e21_V_per_m2": 2.75, "asymmetry": 0.03, "isotope": "2H", "quadrupole_coupling_size_MHz": 0.19, "highest_NQR_line_MHz": 0.144}, "O": {"Vzz_1e21_V_per_m2": -18.8, "asymmetry": 0.89, "isotope": "17O", "quadrupole_coupling_size_MHz": 11.7, "highest_NQR_line_MHz": 3.14}, "N": {"Vzz_1e21_V_per_m2": -6.56, "asymmetry": 0.12, "Vzz_axis": "at 87° to its shortest bond (to C)", "isotope": "14N", "quadrupole_coupling_size_MHz": 3.24, "highest_NQR_line_MHz": 2.53}, "S": {"Vzz_1e21_V_per_m2": -19.8, "asymmetry": 0.89, "isotope": "33S", "quadrupole_coupling_size_MHz": 33.2, "highest_NQR_line_MHz": 18.6}}}, "structure": {"cell": {"a": 6.035, "b": 7.478, "c": 13.488, "alpha": 98.7, "beta": 91.42, "gamma": 102.16}, "sites": [["C", "2i", 0.0278, 0.3437, 0.1221], ["C", "2i", 0.0326, 0.7663, 0.9714], ["C", "2i", 0.0606, 0.429, 0.7315], ["C", "2i", 0.0994, 0.5124, 0.3384], ["C", "2i", 0.1215, 0.5567, 0.8309], ["C", "2i", 0.1547, 0.2875, 0.4473], ["C", "2i", 0.1638, 0.0942, 0.3961], ["C", "2i", 0.1974, 0.9441, 0.6831], ["C", "2i", 0.2137, 0.7488, 0.6362], ["C", "2i", 0.2436, 0.7815, 0.0202], ["C", "2i", 0.31, 0.8997, 0.121], ["C", "2i", 0.3326, 0.5708, 0.8796], ["C", "2i", 0.3925, 0.6815, 0.9725], ["H", "2i", 0.0197, 0.7096, 0.2558], ["H", "2i", 0.0733, 0.2769, 0.5183], ["H", "2i", 0.0862, 0.1574, 0.9929], ["H", "2i", 0.1294, 0.9405, 0.7579], ["H", "2i", 0.1776, 0.9729, 0.1458], ["H", "2i", 0.1931, 0.3519, 0.1583], ["H", "2i", 0.2167, 0.4154, 0.6942], ["H", "2i", 0.2466, 0.1014, 0.3245], ["H", "2i", 0.2582, 0.028, 0.4442], ["H", "2i", 0.2912, 0.7517, 0.5636], ["H", "2i", 0.3166, 0.6918, 0.6851], ["H", "2i", 0.3232, 0.3771, 0.4612], ["H", "2i", 0.3394, 0.8157, 0.1779], ["H", "2i", 0.3651, 0.0365, 0.6906], ["H", "2i", 0.4428, 0.3107, 0.9911], ["H", "2i", 0.45, 0.4929, 0.8438], ["H", "2i", 0.4667, 0.0034, 0.1186], ["O", "2i", 0.0584, 0.0195, 0.6217], ["N", "2i", 0.0161, 0.3671, 0.383], ["S", "2i", 0.3708, 0.6314, 0.3565]], "relaxed_in": "r²SCAN+rVV10", "starting_structure": "a measured one from the Crystallography Open Database"}, "ground_state": {"method": "r²SCAN+rVV10", "program": "dft", "energy_above_hull_meV_per_atom": 155, "magnetic_order": "none"}, "notes_on_the_results": {"notes": ["By Löwdin's projections, N's p orbital along the axis of Vzz holds 1.50 electrons, and the two across it 1.18 each on average. These counts move charge from anions to cations, so they compare only between sites with like neighbours, and to about 0.03 electron. In our tests such counts followed large changes of a gradient, but not always those of about 10%.", "Where the asymmetry is near 1, Vzz's sign and axis say little.", "The remaining notes are on the crystal's structure and ground state.", "Its volume ends 8% smaller than in the measured structure from which it began. The calculation leaves out thermal and zero-point expansion.", "The crystal's relaxation began in space group P1 with 66 atoms in the primitive cell, and ended within 0.03 Å of the higher symmetry of space group P-1."]}, "run_times": {"this_property": ["r²SCAN+rVV10 single point with electric field gradients (66 atoms, 72 k-points): 33 s on 16 vCPUs (AMD EPYC).", "r²SCAN+rVV10 single point (66 atoms, 72 k-points): 77 s on 16 vCPUs (AMD EPYC).", "Together these used 29 vCPU-minutes."]}}